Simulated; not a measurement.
{"material": "ZrO2 with Te on 6.25% of the cation sites, stress-free", "wanted": "its permittivity, stiffness and piezoelectric constants", "series": ["ZrO2 with 2 X on cation sites, in a cell of 32 formula units, stress-free: the element X changes", "Fluorite oxides with 2 Te on cation sites, in a cell of 32 formula units, stress-free: the host changes", "ZrO2 with n Te on cation sites, in a cell of 32 formula units, stress-free: the number n changes"], "method": "Plane-wave PAW DFT in our DFT code, at 0 K, in a neutral periodic cell of 32 formula units, Zr30Te2O64, with a smooth cutoff centred at 570 eV (510 in HSE06). Structures were searched with the learned potential PET-MAD, and relaxed on the forces of r²SCAN+rVV10. The cations are in one fixed quasi-random arrangement. The search for the tetragonal phase leans against forms in which Hf and Zr lose their eighth bond, so such a form can lie lower. The cell's edges are relaxed and its angles held, but for the monoclinic one. Values in r²SCAN, PBEsol, LDA and HSE06 are each relaxed again in that functional, on its own lattice. Gaps are between the last filled and the first empty level on four k-points that include Γ, after a search for lower electronic states. Optical permittivities and Born charges are by perturbation theory, on k-points that our DFT code refines. The ions' harmonic response, the stiffness and the Berry phases are by finite differences on the k-point (¼, ¼, ¼), and in HSE06 on those four points.", "definitions": "Permittivities are relative and at fixed strain, stiffnesses are at fixed field, and piezoelectric constants are the proper ones. All are those of one domain, with no part from moving walls, hopping defects or a change of phase. Axes 1, 2 and 3 are x, y and z, which lie along or near each cell's a, b and c. In the polar phase a is the long axis, and c points along the polarisation as counted from the fluorite structure. The tetragonal phase has a cell like the fluorite's, and its fourfold axis is that of its largest shift, which is usually a. d33f is along c, with the plane across it clamped. A mean is a third of the trace. The effective polar frequency is that at which one vibration with all the Born charges' strength would give the ions' part of the permittivity. The shifts are means along axis 3, for a field or a strain along it, and linearity is tested only there. Coordinations are Hoppe's effective ones.", "known_errors": ["Mean errors of r²SCAN+rVV10 against measurements at room temperature, with marks that were set beforehand: monoclinic and polar fluorites' static permittivity, 17% on 4 values (mark 25%); bulk yttria-stabilised zirconia's static permittivity, 21% on 4 values (mark 20%) and 44% on 1 change with doping, which misses; doped tetragonal and cubic films' static permittivity, 41% on 6 values (mark 25%), which misses; yttria-stabilised zirconia's optical permittivity, 9% on 1 value (mark 10%).", "For HfO2 and its alloys alone, the sizes were off by these amounts: static permittivity −31 to +145% (8 values).", "For ZrO2 and its alloys alone, the sizes were off by these amounts: static permittivity −11 to +27% (6 values); optical permittivity +9% (1 value).", "Laboratories differ by up to about half on these permittivities. Stiffnesses, piezoelectric constants, strained films and uncompensated vacancies weren't checked against measurements.", "Against denser k-meshes, in one or two doped cells, the semilocal permittivities, stiffnesses and e33 moved by 0.2% at most, and the shears' e by under 2%, but the one k-point splits tetragonal HfO2's two equal principal values by up to 6%.", "In 16 polar cells VASP, along our DFT code's patterns of shifts, differed on average by 2.9% in the ions' part of ε33, 3.7% in e33 and 0.6% in C33.", "In 3 doped hafnias, the standard deviation between two or three quasi-random arrangements was 0 to 2% in the monoclinic phase's mean static permittivity, 1 to 5% in the polar one's, 18 to 39% in the tetragonal one's and 7 to 43% in e33.", "In 5 doped zirconias, the standard deviation between two or three quasi-random arrangements was 0 to 1% in the monoclinic phase's mean static permittivity, 1 to 10% in the polar one's, 2 to 7% in the tetragonal one's and 3 to 32% in e33."], "doubts": ["Some of these results are doubtful; see the notes after them."], "phases": {"polar orthorhombic (Pca2₁)": {"mean_static_permittivity": {"r²SCAN+rVV10": 25.7, "r²SCAN": 26.5, "PBEsol": 27.4, "LDA": 25.6, "HSE06": 25.2}, "static_permittivity_11_22_33": {"r²SCAN+rVV10": [23.2, 27.8, 26.2], "r²SCAN": [23.6, 28.8, 27.0], "PBEsol": [24.6, 30.2, 27.4], "LDA": [23.1, 28.1, 25.6], "HSE06": [22.4, 27.4, 25.9]}, "mean_optical_permittivity": {"r²SCAN+rVV10": 5.18, "r²SCAN": 5.15, "PBEsol": 5.68, "LDA": 5.66, "HSE06": 4.79}, "e33_C_per_m2": {"r²SCAN+rVV10": -1.17, "r²SCAN": -1.02, "PBEsol": -1.17, "LDA": -1.38, "HSE06": -0.99}, "e31_C_per_m2": {"r²SCAN+rVV10": -1.59, "r²SCAN": -1.83, "PBEsol": -1.56, "LDA": -1.25, "HSE06": -1.91}, "e32_C_per_m2": {"r²SCAN+rVV10": -1.49, "r²SCAN": -1.48, "PBEsol": -1.51, "LDA": -1.45, "HSE06": -1.45}, "e15_C_per_m2": {"r²SCAN+rVV10": -0.26, "r²SCAN": -0.31, "PBEsol": -0.28, "LDA": -0.21, "HSE06": -0.33}, "e24_C_per_m2": {"r²SCAN+rVV10": 0.73, "r²SCAN": 0.73, "PBEsol": 0.72, "LDA": 0.71, "HSE06": 0.63}, "d33_pm_per_V": {"r²SCAN+rVV10": -1.5, "r²SCAN": -0.9, "PBEsol": -1.5, "LDA": -2.4, "HSE06": -0.8}, "d31_pm_per_V": {"r²SCAN+rVV10": -3.0, "r²SCAN": -4.3, "PBEsol": -2.9, "LDA": -1.4, "HSE06": -4.8}, "d32_pm_per_V": {"r²SCAN+rVV10": -2.4, "r²SCAN": -2.2, "PBEsol": -2.5, "LDA": -2.4, "HSE06": -2.0}, "d15_pm_per_V": {"r²SCAN+rVV10": -2.9, "r²SCAN": -3.7, "PBEsol": -3.4, "LDA": -2.3, "HSE06": -4.0}, "d24_pm_per_V": {"r²SCAN+rVV10": 8.4, "r²SCAN": 8.6, "PBEsol": 8.9, "LDA": 8.3, "HSE06": 7.1}, "d33f_pm_per_V": {"r²SCAN+rVV10": -3.27, "r²SCAN": -2.84, "PBEsol": -3.36, "LDA": -3.82, "HSE06": -2.66}, "C11_C22_C33_GPa": {"r²SCAN+rVV10": [358, 364, 355], "r²SCAN": [335, 361, 357], "PBEsol": [349, 356, 348], "LDA": [385, 375, 360], "HSE06": [331, 373, 371]}, "C23_C13_C12_GPa": {"r²SCAN+rVV10": [122, 110, 144], "r²SCAN": [120, 101, 132], "PBEsol": [122, 111, 143], "LDA": [131, 127, 163], "HSE06": [122, 97, 129]}, "C44_C55_C66_GPa": {"r²SCAN+rVV10": [87, 89, 118], "r²SCAN": [85, 83, 112], "PBEsol": [81, 84, 113], "LDA": [86, 93, 123], "HSE06": [88, 82, 113]}, "Hill_bulk_and_shear_moduli_GPa": {"r²SCAN+rVV10": [203, 104], "r²SCAN": [195, 101], "PBEsol": [200, 99], "LDA": [218, 106], "HSE06": [196, 103]}, "gap_eV": {"r²SCAN+rVV10": 3.54, "r²SCAN": 3.58, "PBEsol": 3.15, "LDA": 3.11, "HSE06": 4.48}, "lattice_constants_A": {"r²SCAN+rVV10": [5.295, 5.076, 5.093], "r²SCAN": [5.311, 5.089, 5.108], "PBEsol": [5.279, 5.066, 5.081], "LDA": [5.235, 5.032, 5.041], "HSE06": [5.292, 5.074, 5.094]}, "what_explains_them_in_r²SCAN+rVV10": {"volume_per_cation_site_A3": 34.22, "density_g_per_cm3": 6.089, "by_element": {"Te": {"coordination": 4.4, "bond_A": 2.051, "bader_charge_e": 2.48, "mean_born_charge_e": 5.47, "shift_against_O_pm_per_MV_per_cm": 0.72, "shift_against_O_pm_per_percent_of_strain": -1.11}, "Zr": {"coordination": 6.7, "bond_A": 2.149, "bader_charge_e": 2.69, "mean_born_charge_e": 5.4, "shift_against_O_pm_per_MV_per_cm": 0.85, "shift_against_O_pm_per_percent_of_strain": -1.01}, "O": {"coordination": 3.3, "bond_A": 2.143, "bader_charge_e": -1.34, "mean_born_charge_e": -2.7}}, "largest_shear_stress_that_the_held_shape_leaves_GPa": 0.4, "anions'_mean_polar_shift_A": 0.28, "effective_polar_frequency_per_cm": 303, "ions'_part_of_the_permittivity_33": {"linear": 21.2, "between fields of ±1 MV/cm": 21.2}, "with_the_ions_clamped": {"e33_C_per_m2": 0.66, "C33_GPa": 412}, "ions'_part_of_e33_C_per_m2": {"linear": -1.83, "between strains of ±0.5%": -1.83}}}, "tetragonal (P4₂/nmc)": {"mean_static_permittivity": {"r²SCAN+rVV10": 55.2, "r²SCAN": 63.7, "PBEsol": 55.7, "LDA": 46.0, "HSE06": 49.1}, "static_permittivity's_principal_values": {"r²SCAN+rVV10": [19.9, 67.0, 78.8], "r²SCAN": [19.7, 79.1, 92.4], "PBEsol": [22.4, 68.8, 75.8], "LDA": [25.6, 54.4, 57.9], "HSE06": [22.8, 51.5, 72.9]}, "mean_optical_permittivity": {"r²SCAN+rVV10": 5.22, "r²SCAN": 5.17, "PBEsol": 5.77, "LDA": 5.84, "HSE06": 4.77}, "Hill_bulk_and_shear_moduli_GPa": {"r²SCAN+rVV10": [165, 67]}, "gap_eV": {"r²SCAN+rVV10": 3.69, "r²SCAN": 3.76, "PBEsol": 3.23, "LDA": 3.13, "HSE06": 4.67}, "lattice_constants_A": {"r²SCAN+rVV10": [5.229, 5.104, 5.107], "r²SCAN": [5.26, 5.117, 5.12], "PBEsol": [5.198, 5.089, 5.091], "LDA": [5.125, 5.048, 5.05], "HSE06": [5.256, 5.107, 5.119]}, "share_of_Hf_and_Zr_with_eight_bonds_of_those_that_vacancies_allow": {"r²SCAN+rVV10": 0.93, "r²SCAN": 0.83, "PBEsol": 0.97, "LDA": 1.0, "HSE06": 0.5}, "what_explains_them_in_r²SCAN+rVV10": {"volume_per_cation_site_A3": 34.08, "density_g_per_cm3": 6.115, "by_element": {"Te": {"coordination": 4.4, "bond_A": 2.057, "bader_charge_e": 2.5, "mean_born_charge_e": 5.5, "shift_against_O_pm_per_MV_per_cm": 2.34}, "Zr": {"coordination": 6.5, "bond_A": 2.15, "bader_charge_e": 2.69, "mean_born_charge_e": 5.47, "shift_against_O_pm_per_MV_per_cm": 2.84}, "O": {"coordination": 3.2, "bond_A": 2.146, "bader_charge_e": -1.34, "mean_born_charge_e": -2.73}}, "anions'_mean_tetragonal_shift_along_a_b_c_A": [0.27, 0.0, 0.03], "effective_polar_frequency_per_cm": 195, "ions'_part_of_the_permittivity_33": {"linear": 69.0, "between fields of ±1 MV/cm": 68.8}}}, "monoclinic (P2₁/c)": {"mean_static_permittivity": {"r²SCAN+rVV10": 20.7, "r²SCAN": 21.0, "PBEsol": 21.9, "LDA": 20.7, "HSE06": 20.0}, "static_permittivity's_principal_values": {"r²SCAN+rVV10": [17.3, 22.0, 22.6], "r²SCAN": [17.7, 22.3, 22.9], "PBEsol": [18.4, 23.2, 24.0], "LDA": [17.4, 22.0, 22.8], "HSE06": [17.2, 21.0, 21.8]}, "mean_optical_permittivity": {"r²SCAN+rVV10": 4.99, "r²SCAN": 4.96, "PBEsol": 5.45, "LDA": 5.44, "HSE06": 4.6}, "Hill_bulk_and_shear_moduli_GPa": {"r²SCAN+rVV10": [184, 88]}, "gap_eV": {"r²SCAN+rVV10": 3.4, "r²SCAN": 3.48, "PBEsol": 3.0, "LDA": 2.94, "HSE06": 4.39}, "lattice_constants_A": {"r²SCAN+rVV10": [5.334, 5.155, 5.229], "r²SCAN": [5.362, 5.176, 5.227], "PBEsol": [5.326, 5.148, 5.214], "LDA": [5.277, 5.109, 5.182], "HSE06": [5.349, 5.17, 5.204]}, "what_explains_them_in_r²SCAN+rVV10": {"angles_deg": [90.0, 90.0, 99.1], "volume_per_cation_site_A3": 35.49, "density_g_per_cm3": 5.872, "by_element": {"Te": {"coordination": 3.9, "bond_A": 2.015, "bader_charge_e": 2.49, "mean_born_charge_e": 5.42, "shift_against_O_pm_per_MV_per_cm": 0.75}, "Zr": {"coordination": 6.7, "bond_A": 2.145, "bader_charge_e": 2.68, "mean_born_charge_e": 5.33, "shift_against_O_pm_per_MV_per_cm": 0.58}, "O": {"coordination": 3.4, "bond_A": 2.141, "bader_charge_e": -1.34, "mean_born_charge_e": -2.67}}, "effective_polar_frequency_per_cm": 341, "ions'_part_of_the_permittivity_33": {"linear": 16.9, "between fields of ±1 MV/cm": 16.9}}}}, "changes": {"from": "ZrO2, stress-free", "the polar phase's mean static permittivity": {"r²SCAN+rVV10": 0.7, "r²SCAN": 0.7, "PBEsol": 1.0, "LDA": 1.1, "HSE06": 0.4, "methods_agree_on_the_sign": "yes"}, "the polar phase's e33, in C/m²": {"r²SCAN+rVV10": 0.49, "r²SCAN": 0.46, "PBEsol": 0.39, "LDA": 0.4, "HSE06": 0.42, "methods_agree_on_the_sign": "yes"}, "the polar phase's d33 with its plane clamped, in pm/V": {"r²SCAN+rVV10": 1.16, "r²SCAN": 1.06, "PBEsol": 0.93, "LDA": 0.94, "HSE06": 0.9, "methods_agree_on_the_sign": "yes"}, "the tetragonal phase's mean static permittivity": {"r²SCAN+rVV10": 6.5, "r²SCAN": 6.9, "PBEsol": 4.2, "LDA": 5.8, "HSE06": -3.2, "methods_agree_on_the_sign": "no"}, "the monoclinic phase's mean static permittivity": {"r²SCAN+rVV10": 0.9, "r²SCAN": 0.9, "PBEsol": 1.3, "LDA": 1.2, "HSE06": 0.8, "methods_agree_on_the_sign": "yes"}}, "r²SCAN+rVV10_structure_of_the_polar_phase": {"cell_A": [[10.59, 0.0, 0.0], [0.0, 10.153, 0.0], [0.0, 0.0, 10.186]], "fractional_positions": {"Te": "0.9774 0.0085 0.9921; 0.7736 0.5098 0.7426", "Zr": "0.9840 0.9907 0.5011; 0.0194 0.7636 0.7519; 0.0155 0.7574 0.2473; 0.9848 0.4833 0.0035; 0.9904 0.4906 0.4967; 0.0196 0.2640 0.7505; 0.0136 0.2571 0.2533; 0.7610 0.9871 0.7492; 0.7636 0.9863 0.2513; 0.7357 0.7574 0.0050; 0.7306 0.7623 0.4985; 0.7648 0.4896 0.2509; 0.7318 0.2629 0.9963; 0.7340 0.2580 0.5025; 0.4855 0.9901 0.0013; 0.4824 0.9916 0.4994; 0.5117 0.7581 0.7489; 0.5145 0.7556 0.2492; 0.4838 0.4880 0.0028; 0.4844 0.4893 0.5005; 0.5143 0.2574 0.7494; 0.5177 0.2556 0.2513; 0.2666 0.9905 0.7526; 0.2657 0.9875 0.2507; 0.2358 0.7559 0.0009; 0.2325 0.7566 0.5004; 0.2665 0.4920 0.7501; 0.2660 0.4893 0.2510; 0.2379 0.2583 0.9991; 0.2351 0.2552 0.4997", "O": "0.8648 0.8546 0.8755; 0.8832 0.8550 0.6266; 0.8634 0.8591 0.3801; 0.8684 0.8364 0.1367; 0.9351 0.5871 0.8146; 0.8157 0.5913 0.5731; 0.9319 0.5894 0.3215; 0.8133 0.5806 0.0614; 0.8824 0.3360 0.8851; 0.8896 0.3587 0.6232; 0.8660 0.3551 0.3771; 0.8820 0.3544 0.1312; 0.9379 0.0847 0.8198; 0.8178 0.0909 0.5734; 0.9335 0.0871 0.3149; 0.8148 0.0854 0.0626; 0.6147 0.8911 0.8751; 0.6319 0.8947 0.6232; 0.6144 0.8919 0.3744; 0.6318 0.8934 0.1251; 0.6899 0.6713 0.8057; 0.5655 0.6599 0.5672; 0.6839 0.6591 0.3203; 0.5678 0.6574 0.0682; 0.6038 0.3785 0.8845; 0.6285 0.3921 0.6213; 0.6168 0.3924 0.3743; 0.6331 0.3928 0.1273; 0.6852 0.1563 0.8184; 0.5668 0.1567 0.5694; 0.6848 0.1570 0.3224; 0.5691 0.1553 0.0747; 0.3677 0.8538 0.8750; 0.3830 0.8561 0.6248; 0.3646 0.8523 0.3746; 0.3888 0.8552 0.1241; 0.4372 0.5885 0.8204; 0.3178 0.5903 0.5704; 0.4342 0.5871 0.3176; 0.3161 0.5876 0.0719; 0.3628 0.3568 0.8741; 0.3827 0.3540 0.6246; 0.3658 0.3543 0.3750; 0.3847 0.3518 0.1251; 0.4331 0.0897 0.8213; 0.3160 0.0883 0.5692; 0.4336 0.0882 0.3205; 0.3130 0.0871 0.0685; 0.1240 0.8937 0.8730; 0.1328 0.8937 0.6253; 0.1136 0.8910 0.3773; 0.1470 0.8757 0.1356; 0.1835 0.6595 0.8184; 0.0653 0.6586 0.5729; 0.1807 0.6518 0.3263; 0.0645 0.6550 0.0679; 0.1201 0.3980 0.8738; 0.1366 0.3929 0.6241; 0.1159 0.3899 0.3753; 0.1344 0.3906 0.1263; 0.1840 0.1606 0.8182; 0.0663 0.1594 0.5678; 0.1825 0.1570 0.3168; 0.0603 0.1707 0.0588"}}, "notes_on_the_results": {"doubts": ["In HSE06 the tetragonal cell has distorted with the cell's own period, and only 50% of the Hf and Zr that could have eight bonds keep them. That can halve its permittivity. The other methods are in a less distorted form."]}, "run_times": ["one phase's search with PET-MAD, and its r²SCAN+rVV10 relaxations in our DFT code, 6 runs (96 atoms): 179 to 633 s each on 8 vCPUs (AMD EPYC).", "r²SCAN+rVV10 relaxations and responses to fields and strains, for 3 phases, in our DFT code (96 atoms): 3,265 s on 16 vCPUs (AMD EPYC).", "the phases relaxed again in r²SCAN, in our DFT code, with steps from PET-MAD (96 atoms): 217 s on 8 vCPUs (AMD EPYC).", "r²SCAN relaxations and responses to fields and strains, for 3 phases, in our DFT code (96 atoms): 2,047 s on 16 vCPUs (AMD EPYC).", "the phases relaxed again in PBEsol, in our DFT code, with steps from PET-MAD (96 atoms): 237 s on 8 vCPUs (AMD EPYC).", "PBEsol relaxations and responses to fields and strains, for 3 phases, in our DFT code (96 atoms): 1,158 s on 16 vCPUs (AMD EPYC).", "the phases relaxed again in LDA, in our DFT code, with steps from PET-MAD (96 atoms): 209 s on 8 vCPUs (AMD EPYC).", "LDA relaxations and responses to fields and strains, for 3 phases, in our DFT code (96 atoms): 1,329 s on 16 vCPUs (AMD EPYC).", "HSE06 relaxations and responses to fields and strains, for 3 phases, in our DFT code (96 atoms): 407 s on one H200."]}